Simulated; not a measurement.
{"formula": "Ca8InGa2", "space_group": "Immm", "property": "orbital make-up of the electronic states", "method": {"name": "r²SCAN, with Löwdin's projections of the states", "program": "our DFT code", "known_error": "In our tests on 61 crystals, our DFT code and VASP agreed within 0.05 eV on a centre and 1 point on a share nine times in ten, but another choice of orbitals often changes a share by 10 to 60% of itself, and typically moves a centre by 0.1 eV, or by 0.3 for an early metal's d and 0.7 for a metal's p."}, "notes": ["Our DFT code projects the states on free atoms' orbitals, made orthogonal by Löwdin's method, and our own script averages over energy, so counts and shares are approximate.", "A shell's centre is the mean energy of the middle 80% of its filled states, over all its element's atoms, and its marks are the means around their 10% and 90% points. Its count includes its share of the bonds, so a formally empty shell has one too.", "Energies are from the Fermi level, and states are counted down to −17 eV. A shell may have gaps between its marks, so its centre is a mean and needn't be a level. Weight in a distant band can pull a mark far out, and the centre too.", "Densities of states are of both spins, and are converged to about 5%, except beside narrow peaks and in dips. Those at the Fermi level are averaged over about 0.1 eV, so beside a steep edge they take in its tail.", "The rest of the states lies in shells that aren't named, such as most elements' outer s, or in no orbital, as between the atoms. Most metals' empty p shells aren't projected on, so their neighbours' counts and shares take in part of that weight.", "The empty d shell of Ca is projected on for the shares, and not for the counts.", "The d shell of Ca is wide enough to take in part of the neighbours' states, so its weight at the Fermi level can be too high.", "These states are calculated without spin–orbit coupling, which would split In 5p."], "caution": "The crystal's structure or ground state is in some doubt; see the notes after the results.", "values": {"filled_shells": {"In 5s": {"electrons_per_atom": 1.6, "centre_eV": -5.26, "lower_mark_eV": -5.7, "upper_mark_eV": -3.1}, "In 5p": {"electrons_per_atom": 4.0, "centre_eV": -1.22, "lower_mark_eV": -2.6, "upper_mark_eV": -0.5}, "Ga 4s": {"electrons_per_atom": 1.6, "centre_eV": -5.81, "lower_mark_eV": -6.3, "upper_mark_eV": -3.7}, "Ga 4p": {"electrons_per_atom": 3.8, "centre_eV": -1.22, "lower_mark_eV": -2.5, "upper_mark_eV": -0.5}}, "states_at_the_fermi_level_per_eV_per_atom": 0.3, "mean_states_per_eV_per_atom_in_ranges_from_the_fermi_level": {"−1.5 to 0 eV": 0.7, "−0.3 to 0 eV": 0.25, "0 to 0.3 eV": 0.44, "0 to 1.5 eV": 0.9}, "shares_at_the_fermi_level_percent": {"Ca 3d": 65, "Ga 4p": 9, "In 5p": 5, "the rest": 21}, "states_at_the_fermi_level_per_eV_per_atom_of_its_element": {"Ca 3d": 0.27, "In 5s": 0.004, "In 5p": 0.16, "Ga 4s": 0.003, "Ga 4p": 0.15}}, "structure": {"cell": {"a": 5.205, "b": 8.234, "c": 15.864}, "sites": [["Ca", "4g", 0, 0.3024, 0], ["Ca", "4i", 0, 0, 0.1503], ["Ca", "8l", 0, 0.2181, 0.3395], ["In", "2b", 0, 0.5, 0.5], ["Ga", "4j", 0.5, 0, 0.3121]], "relaxed_in": "r²SCAN", "starting_structure": "a calculated one from the Alexandria database"}, "ground_state": {"method": "r²SCAN", "program": "our DFT code", "energy_above_hull_meV_per_atom": 71, "magnetic_order": "ferromagnetic", "kind_of_order_is_decided_in_this_method": false}, "notes_on_the_results": {"notes": ["Within 1.5 eV of the Fermi level the density of states, per eV and atom and averaged over about 0.1 eV, is highest (1.38) at +1.20 eV. Within 1.5 eV of the Fermi level it is lowest (0.24) at −0.25 eV.", "The remaining notes are on the crystal's structure and ground state.", "Another structure of this formula, one from Alexandria in space group C2/m, lies 62 meV per atom below the crystal.", "The magnetic order is undecided, since the lowest states are too close to rank with confidence. DFT often gives a metal weak moments that the real one lacks, so this one's may not be real."]}, "run_times": {"this_property": ["Our DFT code, r²SCAN single point with density of states, 2 runs (11 atoms, 7×7×7 k-mesh, 13×13×13 k-mesh for the density of states, spin-polarised): 2.7 to 3.4 min each on 16 vCPUs (Intel Xeon).", "Of these, the runs added for the analysis of the shells (methods run: r²SCAN) used 43 vCPU-minutes.", "Of these, the runs added for the analysis of the Fermi level (methods run: r²SCAN) used 55 vCPU-minutes.", "A calculation may also rest on runs that weren't added for it."]}}